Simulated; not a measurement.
{"formula": "YAu3", "space_group": "Pmmn", "property": "relaxed structure and ground state", "method": {"name": "RPBE", "program": "dft", "in_general": "The crystal is relaxed with density functional theory in a plane-wave PAW code, using RPBE, a GGA functional, with spin. DFT starts from a learned potential's guess (PET-MAD or PET-OMat) where that lies near the starting structure, and from the starting structure too where the guess goes far. A few collinear magnetic orders are tried wherever a moment survives, and the relaxation keeps the starting symmetry unless such an order lowers it. All this is at 0 K, for perfectly ordered crystals, without zero-point energy, spin–orbit coupling, a Hubbard U or long-range dispersion forces."}, "structure": {"origin_choice": 2, "cell": {"a": 5.092, "b": 6.328, "c": 5.186}, "sites": [["Y", "2a", 0.25, 0.25, 0.1571], ["Au", "2b", 0.25, 0.75, 0.1686], ["Au", "4e", 0.25, 0.5075, 0.663]], "relaxed_in": "RPBE", "starting_structure": "a calculated one from the Materials Project", "before_relaxation": {"space_group": "Pmmn", "origin_choice": 2, "cell": {"a": 5, "b": 6.228, "c": 5.103}, "sites": [["Y", "2a", 0.25, 0.25, 0.1555], ["Au", "2b", 0.25, 0.75, 0.1691], ["Au", "4e", 0.25, 0.5077, 0.6614]]}}, "values": {"volume_Å3_per_atom": 20.89, "density_g_per_cm3": 13.51, "formation_energy_eV_per_atom": -0.719, "band_gap_eV": 0.0, "magnetic_order": "none"}, "notes_on_the_results": {"notes": ["Relaxed YAu₃: space group Pmmn, 8 atoms in the primitive cell, 20.89 Å³ per atom, 13.51 g/cm³", "Neighbours: Y has 12 Au at 3.04 to 3.16 Å [anticuboctahedron]. Au1 has 8 Au (2 at 2.99, 2 at 3.04 and 4 at 3.15 Å) and 4 Y (2 at 3.06 and 2 at 3.16 Å) [anticuboctahedron]. Au2 has 8 Au at 2.99 to 3.26 Å and 4 Y (1 at 3.04, 1 at 3.09 and 2 at 3.12 Å) [anticuboctahedron].", "Formation energy: −0.719 eV per atom, from hcp Y (space group P6_3/mmc) and fcc Au (space group Fm-3m).", "Magnetism: no moments. No lower state came from starting with parallel spins.", "Band gap (RPBE): none, so it is a metal. The density of states at the Fermi level, averaged over about 0.1 eV, is 0.36 per eV per atom."]}, "run_times": {"this_calculation": ["RPBE single point, 5 runs (8 atoms): from 5 s (200 k-points, light settings) to 17 s (200 k-points, spin-polarised, light settings) on 4 vCPUs (AMD EPYC), summing to 47 s.", "RPBE relaxation (8 atoms, 240 k-points, 6 steps): 13 s on 4 vCPUs (AMD EPYC).", "RPBE relaxation (8 atoms, 500 k-points, 5 steps): 10 s on 16 vCPUs (AMD EPYC).", "RPBE single point with band energies (8 atoms, 256 k-points, bands at 250 k-points): 55 s on 4 vCPUs (AMD EPYC).", "Together these used 10 vCPU-minutes."]}}